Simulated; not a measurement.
{"formula": "YHfPt2", "space_group": "P2_1/m", "property": "plasma frequency and Fermi velocity", "method": {"name": "r²SCAN", "program": "The DFT code and BoltzTraP2 26.3.1", "known_error": "In our tests on 28 metals, its plasma frequencies missed the measured ones by 13% in the median and were mostly too high, most of all in the magnets Fe and FeSn, at 1.7 and 2.6 times the measured."}, "notes": ["BoltzTraP2 interpolated the bands from 352 irreducible k-points. The sums over the Fermi surface are at 300 K, without spin–orbit coupling. The plasma frequency is Drude's, unscreened. All electrons are taken to have one mean free path λ, which isn't calculated. Correlations that make electrons heavier are left out."], "values": {"plasma_frequency_eV": 3.58, "rms_fermi_velocity_1e5_m_per_s": 4.94, "resistivity_times_mean_free_path_1e-16_ohm_m2": 19.8, "lowest_plasma_frequency_eV": 2.87, "highest_plasma_frequency_eV": 4.01, "resistivity_times_mean_free_path_along_best_axis_1e-16_ohm_m2": 15.7, "resistivity_times_mean_free_path_along_worst_axis_1e-16_ohm_m2": 28.7}, "structure": {"cell": {"a": 5.692, "b": 4.46, "c": 6.834, "beta": 110.15}, "sites": [["Y", "2e", 0.18, 0.25, 0.4037], ["Hf", "2e", 0.6388, 0.25, 0.8933], ["Pt", "2e", 0.117, 0.25, 0.8933], ["Pt", "2e", 0.6306, 0.25, 0.2791]], "relaxed_in": "r²SCAN", "starting_structure": "a calculated one from the Alexandria database"}, "ground_state": {"method": "r²SCAN", "program": "dft", "energy_above_hull_meV_per_atom": 71, "magnetic_order": "none"}, "notes_on_the_results": {"notes": ["The plasma frequency is 4.01 eV at 2° from the normal to the bc plane, 3.76 along b and 2.87 at 2° from c, with a root mean square of 3.58. On their own k-mesh, these sums have 0.41 states per eV and atom at the Fermi level.", "The resistivity times λ is 15.7 × 10⁻¹⁶ Ω m² at 3° from the normal to the bc plane, 18.8 along b and 28.7 at 3° from c, with a harmonic mean of 19.8."]}, "run_times": {"this_property": ["r²SCAN single point with band energies, 3 runs (8 atoms, 270 k-points): from 10 s (bands at 145 k-points) to 17 s (bands at 352 k-points) on 16 vCPUs (AMD EPYC), summing to 43 s.", "BoltzTraP2, band interpolation and Boltzmann transport, 2 runs (8 atoms, 5 bands): 4 s (145 irreducible k-points) and 5 s (352 irreducible k-points) on 4 vCPUs (AMD EPYC).", "Together these used 12 vCPU-minutes."]}}